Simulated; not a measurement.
{"formula": "Be2Ge2AsP3", "space_group": "C2", "property": "barrier to an ion's migration", "of": {"ion": "Be", "charge": 2, "mechanism": "interstitial", "path": "the easiest that leads in all three directions"}, "method": {"name": "r²SCAN in a supercell, on paths from nudged elastic bands in the learned potential PET-MAD", "program": "The DFT code, with UPET 0.3.1 and ASE 3.30 for the paths", "known_error": "For insulators' own interstitials we have compared only four barriers with measurements, and plain r²SCAN was 0.2 to 0.4 eV too low for F in three fluorites, and 0.06 for Ag in AgBr."}, "notes": ["The barrier is the least energy, above the lowest form of one isolated interstitial, at which the hops that were found join into one network in three directions. The energy to make the interstitial, its binding to other defects, and zero-point motion are left out.", "The potential's own values, the hops' lengths and the size corrections come from structures that the learned potential PET-MAD relaxed and DFT didn't. The potential was trained on r²SCAN, and has no notion of charge.", "Each energy has its own size correction, for the strain between the defect and its periodic copies, which the potential finds in a cell of 288 atoms.", "Fixed settings of the search for hops, unless a run says otherwise: BFGS relaxes the defect's forms to 0.015 eV/Å or for 150 steps, whichever comes first. A band starts with 5 to 9 images between its ends, and has springs of 1 eV/Å² and the improved tangent. FIRE moves it to 0.3 eV/Å or for 25 steps, and then, with its top image climbing and looser limits for the others, to 0.04 eV/Å or for 80 steps. A band that passes a resting place is split there. A top image that hasn't settled is then moved on its own, by BFGS. A hop is given up if its ends relax to other places, if over 0.12 eV/Å is left on its top image, or if an atom jumps over 2.2 Å between images. In a larger cell BFGS relaxes each form and saddle to 0.01 eV/Å or for 110 steps, with a saddle kept from moving along its band. Any band still running 120 minutes into the search is stopped, and so is any relaxation at 180 minutes.", "Fixed settings of DFT's correction of a hop: it takes up to 10 quasi-Newton steps, which start from the potential's force constants and move no atom over 0.2 Å. They end once the next is predicted to change the energy by under 0.02 eV, or 0.06 after the last that is allowed, and that change is added. A saddle whose first forces reach 0.15 eV/Å (rms) is also tested by a step off it."], "caution": "Some of these results are doubtful; see the notes after them.", "values": {"barrier_in_all_three_directions_eV": 0.48, "hops_calculated_in_DFT": [{"between": "form F and form F", "length_Å": 0.92, "direction": "along [1 0 −1]", "saddle_above_the_lowest_form_eV": 0.28}, {"between": "form E and form F", "length_Å": 1.24, "saddle_above_the_lowest_form_eV": 0.29}, {"between": "form E and form F", "length_Å": 1.18, "saddle_above_the_lowest_form_eV": 0.3}, {"between": "form A and form F", "length_Å": 2.14, "saddle_above_the_lowest_form_eV": 0.48}, {"between": "form A and form C", "length_Å": 2.9, "saddle_above_the_lowest_form_eV": 0.59}, {"between": "form A and form C", "length_Å": 2.8, "saddle_above_the_lowest_form_eV": 0.59}, {"between": "form B and form D", "length_Å": 2.33, "saddle_above_the_lowest_form_eV": 0.62}], "energy_above_the_lowest_form_eV": {"form A": 0.0, "form B": 0.06}, "neighbours_of_the_moving_ion": {"at_the_limiting_saddle": "2 P at 2.18 Å, 2 Ge at 2.47 Å and 1 Be at 2.07 Å", "nearest_other_atom_there": "As at 2.56 Å", "nearest_P_there_had_they_not_moved": "2.15 to 2.18 Å"}, "size_correction_in_the_barrier_eV": 0.02, "by_the_learned_potential_alone": {"barrier_in_all_three_directions_eV": 0.47, "energies_along_the_limiting_hop_without_size_correction_eV": [0.0, 0.11, 0.24, 0.37, 0.44, 0.38, 0.29], "limiting_hop_bows_by_Å": 0.2}}, "structure": {"cell": {"a": 11.728, "b": 5.24, "c": 5.245, "beta": 116.52}, "sites": [["Be", "4c", 0.1283, 0, 0.87], ["Ge", "4c", 0.1265, 0.5129, 0.3815], ["As", "2a", 0, 0.2268, 0], ["P", "2b", 0, 0.7833, 0.5], ["P", "4c", 0.25, 0.2571, 0.7737]], "relaxed_in": "r²SCAN", "starting_structure": "a calculated one from the Open Quantum Materials Database"}, "ground_state": {"method": "r²SCAN", "program": "dft", "energy_above_hull_meV_per_atom": 4, "magnetic_order": "none"}, "notes_on_the_results": {"notes": ["The supercell has 48 atoms and repeats every 9.8 Å, with the crystal's lattice held. The interstitial is made by adding Be²⁺, against a uniform background charge, so no polaron goes with it.", "As the potential relaxes it, without DFT, the interstitial can rest in several forms. Form A is at (0.13, 0.52, 0.87), with 3 P at 2.23 Å and 1 As at 2.36 Å. Form B, which is 0.06 eV higher, is at (0.37, 0.50, 0.60), with 3 P at 2.22 to 2.26 Å and 1 As at 2.33 Å. Form C, which is 0.17 eV higher, is at (0.44, 0.63, 0.54), with 2 P at 2.09 to 2.17 Å and 1 As at 2.27 Å. Form D, which is 0.26 eV higher, is at (0.23, 0.20, 0.14), with 2 P at 2.13 to 2.29 Å, 1 As at 2.39 Å and 2 Be at 2.00 to 2.33 Å. Form E, which is 0.25 eV higher, is at (0.57, 0.40, 0.21), with 2 P at 2.14 Å and 1 As at 2.14 Å. Form F, which is 0.32 eV higher, is at (0.03, 0.82, 0.97), with 1 As at 2.23 Å, 2 P at 2.25 to 2.29 Å and 1 Be at 2.00 Å.", "The path also needs 5 other kinds of hop, with lower saddles, which this calculation left to the potential.", "On the potential's interstitial and saddle, r²SCAN found forces of 0.10 eV/Å (rms). Relaxing them in r²SCAN moved atoms by up to 0.06 Å. That took 1 step for the interstitial and 1 step for the saddle.", "The easiest path, which crosses the crystal along b, takes 0.30 eV, by a calculation that rests partly on structures which only the potential relaxed.", "In the supercell the potential has 0.28 eV for the saddle that limits its own easiest path, and on the same structures, with no atom moved, a second potential, PET-OMat, has 0.24 eV.", "The search follows a limited number of forms and hops, and can miss a lower path. Of 35 candidate hops, 22 were followed to a saddle, and 4 of those proved to be several hops in a row.", "The remaining notes are on the crystal's structure and ground state.", "At its size, the gap in r²SCAN is typically 20 to 40% too narrow, by our tests, and can be under half the real one."]}, "run_times": {"this_property": ["The learned potential PET-MAD, relaxations and nudged elastic bands for an interstitial's hops, then single points of the smaller cell in PET-OMat (49 atoms, at least 22 paths, minima and saddles relaxed again with 289 atoms): 28 min on 16 vCPUs (AMD EPYC).", "The learned potential PET-MAD, finite-difference Hessian to precondition DFT's steps, 9 runs (49 atoms): 32 to 69 s each on 4 vCPUs (AMD EPYC), summing to 6.6 min.", "r²SCAN single point, 18 runs (49 atoms, 1 k-point, charged cell): 13 to 81 s each on 4 vCPUs (Intel Xeon), summing to 9.3 min.", "Together these used 8.6 vCPU-hours."]}}